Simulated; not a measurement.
{"fragment": "SiI3", "formula": "SiI3", "face": "C49-TiSi₂(021)", "about": "Part of a network of reactions for the thermal atomic layer deposition of TiSi2 on itself. The slab was cut from the crystal at rev-vdW-DF2's lattice (a = 3.537, b = 13.585, c = 3.572 Å), and is 8.6 Å thick, with its lowest 56% of atoms held and Si outermost. In rev-vdW-DF2 it had the lowest surface energy, by only 0.1%, of 34 endings of 9 low-index faces that aren't polar, each in its smallest cell, at chemical potentials midway between those of the film's equilibria with its two neighbouring solids. In rev-vdW-DF2's tests of this slab with Cl, CO and an adatom, a finer k-mesh than the energies' moved an energy of adsorption by up to 0.010 eV (0.7%), a wider cell (where the site was the same) by 0.01 eV (0.8%), and more held layers by 0.04 eV (3.3%), where the percentages are of those energies' mean size. By rev-vdW-DF2's static energies this ending would take up more Si even at the film's Si-poor limit, so a lone fragment here binds to a face that would probably be partly covered. The solid TiSi2 of a cycle's reactions is the usual form, against which this one's static energy is -0.015 eV an atom in rev-vdW-DF2. The film is taken to be this form of the crystal, though it may grow in another, or be amorphous.", "method": "Plane-wave PAW DFT. rev-vdW-DF2 made the structures and vibrations, from starts that learned potentials proposed, and r²SCAN+rVV10, optB88-vdW and RPBE are single points on those structures. optB88-vdW is close kin to rev-vdW-DF2, so their agreement shows little, and RPBE has no dispersion, so it binds large fragments too weakly. A star marks what is adsorbed. Each fragment is alone in its cell on a clean face, where a film that grows is crowded and rough. Energies are electronic, with no zero-point energy unless they say so. The slab is Ti30Si60, with its lowest 50 atoms held, in a cell of 1.36 nm² by 25 Å, with a dipole correction. Its k-mesh is 2×2 shifted for structures and 3×3 for energies, which are extrapolated from a Gaussian smearing of 0.2 eV. Each energy had a search for lower electronic states. rev-vdW-DF2's also tested for a magnet, and the other methods have spin only where it found one. Free molecules and solids were relaxed in rev-vdW-DF2 too, in cells and meshes of their own, and each method has one cutoff for them and the slab. Atoms count as bonded within 1.22 times the sum of their covalent radii plus 0.1 Å, and hollows of different stacking aren't told apart. Wavenumbers are with the slab held still, so by the reduced mass the stretch of a bond to one of its atoms is too low, by up to about half where that atom is much the lighter.", "search": "The learned potential PET-MAD relaxed 112 starts, which were made by docking it at random sites. It then tried 64 changes to the lowest. Another learned potential relaxed 144 more starts. DFT relaxed 8 of the proposed structures. Its state came from none of those searches' starts, but from a second search or a saddle's descent.", "known_errors": ["Against 9 binding energies of H, O and small molecules on Ru, Rh and Ir, derived from measurements, the mean absolute error was 0.33 eV (29% of the mean size) in rev-vdW-DF2, 0.49 (43%) in r²SCAN+rVV10, 0.33 (29%) in optB88-vdW and 0.29 (25%) in RPBE. In rev-vdW-DF2, all of them were too strong. RPBE's error is mostly that of NH₃ and two alkanes, which it binds too weakly or not at all. In rev-vdW-DF2, 7 differences between them of over 0.2 eV (0.61 on average) were 25% off, and 100% had the right sign. So rev-vdW-DF2 missed our pass mark (0.2 eV and 25%, with differences under 50% off and 85% right in sign). Trends between faces are barely tested. No measured case had a halogen, a precursor or a large ligand, or was on Mo or a compound.", "A random 75 early fragments were searched again, about three times as hard and from another seed. In rev-vdW-DF2 that found a state over 0.1 eV lower (3% of a mean formation energy) in 6 of them, by at most 0.8 eV. The larger ones among them had had about 50 to 65 starts on PET-MAD, where later ones have 112."], "first_starts_that_became_something_else_on_PET-MAD": {"SiI* + 2 I*": 57, "SiI2* + I*": 15}, "in_rev-vdW-DF2": {"bonded": "I to 1 Si and 1 Ti; Si to 1 Si and 1 Ti; I to 1 Si and 2 Ti", "bonds_to_the_slab_Å": {"I1–Si(s)": [2.63], "I1–Ti(s)": [2.96], "Si2–Si(s)": [2.34], "Si2–Ti(s)": [2.61], "I3–Ti(s)": [2.78, 3.0], "I3–Si(s)": [2.87]}, "own_bonds_Å": {"I1–Si2": 2.87, "Si2–I3": 3.06, "Si2–I4": 2.51}, "bader_charge_e": -0.76, "bader_charges_e": {"I1": -0.35, "Si2": 0.38, "I3": -0.38, "I4": -0.41}, "work_function_eV": {"clean": 4.95, "with_it": 4.65}, "d_band_centre_of_the_bonded_atoms_when_clean_eV": 1.01, "largest_move_of_a_slab_atom_Å": 1.19, "wavenumbers_cm-1": "21 38 60 61 74 79 81 105 112 184 239 358", "poses_and_their_eV_above_it_on_the_structures_mesh": [["I to 1 Si and 1 Ti; Si to 1 Si and 1 Ti; I to 1 Si and 2 Ti", 0.0], ["Si to 1 Si; I to 1 Si and 2 Ti; I to 1 Si", 0.24], ["Si to 1 Si; I to 2 Ti", 0.38], ["Si to 1 Si; I to 1 Si and 1 Ti", 0.39], ["Si to 1 Si; I to 1 Si and 2 Ti", 0.4], ["Si to 1 Si; I to 1 Ti", 0.44], ["Si to 1 Si", 0.44]]}, "doubts": ["Some of these results are doubtful; see the notes after them."], "notes_on_the_results": {"doubts": ["It moves an atom of the slab by 1.19 Å, so it doesn't simply lie on the face as that was cut.", "In DFT 1 of its 8 starts didn't stay whole, and the lowest of those became SiI* + 2 I*, so this minimum may be a high and short-lived one, whose energy is no guide to how strongly the face binds it."]}, "run_times": ["a search for a fragment's poses with the learned potential PET-MAD (94 atoms): 562 s on 16 vCPUs (AMD EPYC).", "relaxations with a learned potential, and not DFT (94 atoms): 16 s on one shared H100.", "rev-vdW-DF2 relaxation of a slab, 9 runs (90 to 94 atoms): 33 to 295 s each on 16 vCPUs (AMD EPYC, Intel Xeon).", "rev-vdW-DF2 single point on a slab, with a search for lower electronic states, 3 runs (90 to 94 atoms): 31 to 333 s each on 16 vCPUs (AMD EPYC, Intel Xeon).", "r²SCAN+rVV10 single point on a slab, with a search for lower electronic states, 2 runs (90 to 94 atoms): 119 to 177 s each on 16 vCPUs (AMD EPYC, Intel Xeon).", "optB88-vdW single point on a slab, with a search for lower electronic states, 2 runs (90 to 94 atoms): 33 to 74 s each on 16 vCPUs (AMD EPYC).", "RPBE single point on a slab, with a search for lower electronic states, 2 runs (90 to 94 atoms): 44 to 68 s each on 16 vCPUs (AMD EPYC).", "rev-vdW-DF2 force constants of an adsorbate by finite differences in the DFT code (94 atoms): 302 s on 16 vCPUs (AMD EPYC)."]}